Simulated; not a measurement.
{"material": "amorphous SiO₂/largely crystalline HfO₂ with an oxide layer of 50% Pm and 50% Zr, at 3.6×10¹⁴ cations/cm²", "family": "thinner and thicker dipole layers between amorphous silica and largely crystalline hafnia", "design": {"dopant": "Pm", "codopant": "Zr", "share": 50, "cations": 4}, "added_cations_1e14_per_cm2": {"Pm": 1.81, "Zr": 1.81}, "method": "Learned potentials made this structure. NEP89 quenched the two films, and PET-MAD relaxed them, and then, with every mass set to 25 u, melted the middle of the stack at 5000 K, held it at 3200 K for 4.5 ps, cooled it to 1400 K in 9 ps and then to 100 K, and relaxed it. r²SCAN in our DFT code at 500 eV (PAW, Γ point, dipole correction) then relaxed it for up to 12 steps, towards 0.12 eV/Å. Atoms tagged 0 stayed where the potentials put them, and those tagged 2 moved as one body. The undoped stacks' and crystalline oxides' values were calculated beforehand in our DFT code, with the same PAW files. A threshold shift is the vacuum step of a blank, which is the same stack with a layer of HfO₂, less this stack's. The learned potential is poor for open 4f shells, so it melted La in place of Pm, and only the DFT relaxation tells the two apart. There Pm is trivalent, with its 4f electrons held in the core, so their levels are left out of the gap. The blank's layer has as many cations as this one. What HSE06 adds to the blank is taken from a blank with eight. No cell was tested for whether bonds still join the silica to the hafnia.", "check_against_measurements": "At this dose the method failed its check. With La, Al and Y, mean shifts from the blank were 0.165 V off, where predicting no shift gives 0.166, though the three came out in the measured order. From the stack with no layer, which wasn't the check's zero, they were 0.05 V off. The measured values were interpolated or scaled from other doses, and the other elements and quantities are unchecked at this one. No measured shift was compared for Pm. No measured shift was compared for Zr.", "limits": "There is no silicon channel, gate metal or fixed charge, and the layer was put at the interface by hand. The potentials have no explicit long-range electrostatics. PET-MAD's energies favour large dipoles more than r²SCAN's do, so it probably exaggerates differences between layers. The slab's free faces can set its gap. The melt's height is fixed by an assumed volume for each oxide, which the added thickness mostly repeats.", "note": "This is one small glass. Its step scatters from glass to glass by 0.6 to 1.2 V, depending on the layer, so only the mean of many is a prediction. A state's shares are as our DFT code divides it among the atoms, and another division would give other shares.", "caution": "Some of these results are doubtful; see the notes after them.", "zero_of_the_shifts": "The blank only adds HfO₂ to HfO₂, which should shift nothing, yet its vacuum step lies 0.21 ± 0.05 V from that of the stack with no layer, for an unknown cause. So the zero of these shifts is unsure by about that much, and those from the blank were mostly more negative than the measured ones.", "threshold_shift_of_all_cells_V": {"mean": -0.258, "standard_error": 0.069, "cells": 127, "mean_from_the_stack_with_no_layer": -0.045}, "r2SCAN": {"vacuum_step_hafnia_less_silica_eV": -0.81, "slab_gap_eV": 4.528, "highest_filled_state_shares": {"Si": 0.0, "O": 0.95, "Hf": 0.04, "Zr": 0.0, "Pm": 0.0}, "lowest_empty_state_shares": {"Si": 0.0, "O": 0.4, "Hf": 0.59, "Zr": 0.02, "Pm": 0.0}, "threshold_shift_V": -0.792, "largest_force_left_eV_per_angstrom": 0.081, "dopants": {"Pm": {"effective_coordination_number": 4.6, "oxygen_bond_angstrom": 2.337, "share_of_its_oxygens_on_Si": 0.33, "share_of_its_oxygens_on_Hf": 0.67}, "Zr": {"effective_coordination_number": 5.76, "oxygen_bond_angstrom": 2.115, "share_of_its_oxygens_on_Si": 0.08, "share_of_its_oxygens_on_Hf": 0.83}}, "Si_O_Si_bridges": 43, "oxygens_on_one_Si": 10, "O_O_bonds": 0}, "structure_from_the_learned_potentials": {"cell_angstrom": [10.5, 10.5, 28.0], "elements": "Si Si O O Si O O Si O Si Si Si O O O O Si Si O O O O Si O O O O O Si O Si O O O O O Si O Si O Si O O O O O O O O O Si O Si Si Si Si O Si O O O O O Si Si O O O O O O Si O O O O O O Hf O O O O O Hf O O Hf O Hf O O Hf O O O Hf Hf O Hf Hf O O Hf O O O O Hf Hf O Hf Hf Hf O O O O Hf O O O O O O O Hf O Hf Hf O O Hf O O O O Hf Hf Hf O Hf O O O Zr O Pm O O Zr O O Pm O", "tags": "10011110111001011101001010100101101010011100011111101000111000010011101011221221211222222111112112122221121222212121111222111111212221212121112211111111111", "positions_angstrom": [[9.685, 2.15, 13.327], [10.06, 7.42, 6.346], [2.42, 7.739, 7.485], [3.799, 8.217, 9.852], [9.811, 9.687, 13.214], [0.815, 3.28, 9.688], [4.948, 3.914, 12.338], [6.4, 3.985, 6.893], [6.625, 0.035, 10.892], [4.16, 2.486, 12.04], [6.562, 0.772, 18.162], [7.18, 6.887, 6.04], [9.618, 8.591, 7.398], [3.941, 4.4, 10.046], [2.889, 2.609, 8.409], [0.873, 9.176, 9.839], [1.292, 2.438, 11.017], [7.466, 4.284, 9.739], [6.654, 5.325, 5.95], [0.018, 2.476, 11.99], [2.307, 5.9, 5.689], [6.117, 7.909, 5.309], [4.908, 5.034, 11.155], [0.992, 3.598, 6.883], [6.266, 5.189, 10.339], [8.722, 7.001, 5.48], [10.04, 7.244, 11.073], [6.251, 1.048, 8.457], [8.091, 9.01, 7.763], [4.96, 9.44, 16.833], [3.432, 8.661, 8.335], [1.757, 0.928, 10.616], [4.196, 1.677, 13.432], [0.709, 1.144, 8.33], [4.833, 1.807, 10.722], [4.889, 4.062, 7.462], [8.612, 6.537, 11.398], [2.571, 5.163, 8.163], [4.986, 8.916, 5.934], [2.039, 7.282, 11.466], [1.515, 0.066, 9.263], [0.708, 9.149, 12.555], [0.806, 8.001, 5.442], [0.138, 6.085, 7.107], [6.625, 2.439, 6.312], [8.865, 9.889, 11.898], [2.592, 2.972, 11.829], [8.572, 6.121, 12.971], [7.271, 2.712, 10.203], [8.654, 5.198, 10.408], [3.613, 7.792, 11.423], [2.778, 10.134, 8.328], [0.773, 8.263, 11.187], [1.266, 2.675, 8.218], [3.678, 4.028, 8.529], [6.469, 0.862, 6.832], [4.456, 6.438, 11.748], [7.76, 9.366, 10.844], [8.051, 2.15, 13.232], [7.447, 4.266, 8.092], [7.717, 10.283, 6.776], [4.834, 8.659, 7.541], [3.55, 8.438, 5.248], [6.272, 1.394, 10.059], [1.484, 5.181, 6.938], [7.299, 7.582, 7.526], [1.851, 7.704, 15.108], [8.19, 9.443, 9.294], [5.699, 3.399, 15.389], [5.354, 0.035, 5.907], [7.499, 7.768, 11.165], [2.321, 7.546, 5.87], [0.026, 9.592, 16.949], [8.211, 2.825, 16.776], [3.697, 4.393, 22.701], [6.142, 7.888, 22.749], [2.504, 9.462, 17.062], [6.462, 6.136, 20.937], [7.579, 0.888, 21.217], [10.248, 0.824, 18.74], [3.741, 6.133, 20.74], [10.114, 0.65, 13.869], [0.253, 5.955, 16.578], [8.996, 9.635, 20.74], [7.58, 4.387, 21.223], [8.95, 7.888, 22.697], [3.696, 0.889, 22.692], [2.33, 7.885, 21.218], [6.137, 0.883, 22.742], [1.556, 4.378, 17.354], [5.891, 2.129, 17.538], [2.577, 1.08, 15.562], [9.229, 9.531, 18.532], [7.386, 10.009, 17.476], [8.944, 0.89, 22.693], [5.214, 0.507, 19.06], [7.994, 7.068, 14.782], [10.244, 6.136, 22.326], [7.688, 5.15, 15.492], [2.331, 4.387, 21.223], [4.995, 9.634, 22.32], [6.461, 2.638, 20.934], [1.216, 9.636, 20.939], [6.475, 4.211, 17.289], [5.139, 4.236, 18.846], [6.141, 4.383, 22.752], [3.278, 3.053, 17.108], [8.989, 2.641, 20.74], [4.993, 6.134, 22.328], [2.327, 0.888, 21.221], [3.74, 2.644, 20.742], [9.168, 6.227, 18.463], [7.582, 7.885, 21.222], [4.165, 2.448, 18.753], [1.212, 6.135, 20.931], [5.693, 6.072, 17.253], [6.318, 7.898, 15.156], [7.818, 7.868, 19.086], [9.387, 2.714, 18.487], [8.948, 4.393, 22.698], [3.744, 9.633, 20.736], [1.21, 2.636, 20.931], [0.531, 2.594, 17.139], [2.562, 7.852, 19.065], [2.619, 0.891, 18.893], [10.39, 4.513, 18.67], [1.303, 0.692, 17.237], [5.107, 7.875, 18.883], [10.243, 9.635, 22.328], [4.103, 6.065, 18.68], [0.892, 7.884, 22.748], [0.886, 0.888, 22.75], [4.992, 2.636, 22.327], [2.588, 4.369, 19.134], [0.891, 4.384, 22.748], [8.371, 7.284, 16.794], [3.7, 7.887, 22.691], [3.862, 9.456, 18.586], [10.242, 2.636, 22.325], [6.409, 8.047, 17.258], [10.396, 7.784, 18.724], [7.776, 3.292, 14.861], [6.466, 9.634, 20.929], [8.99, 6.138, 20.74], [9.853, 3.388, 14.388], [1.37, 7.749, 17.172], [2.236, 4.239, 15.069], [3.581, 9.43, 14.761], [2.765, 6.113, 17.204], [7.854, 4.49, 18.825], [3.636, 2.788, 15.111], [9.242, 8.574, 14.223], [3.887, 8.861, 12.561], [0.912, 5.866, 14.253], [7.792, 1.205, 19.127]]}, "structure_after_r2SCAN": {"cell_angstrom": [10.5, 10.5, 28.0], "elements": "Si Si O O Si O O Si O Si Si Si O O O O Si Si O O O O Si O O O O O Si O Si O O O O O Si O Si O Si O O O O O O O O O Si O Si Si Si Si O Si O O O O O Si Si O O O O O O Si O O O O O O Hf O O O O O Hf O O Hf O Hf O O Hf O O O Hf Hf O Hf Hf O O Hf O O O O Hf Hf O Hf Hf Hf O O O O Hf O O O O O O O Hf O Hf Hf O O Hf O O O O Hf Hf Hf O Hf O O O Zr O Pm O O Zr O O Pm O", "tags": "10011110111001011101001010100101101010011100011111101000111000010011101011221221211222222111112112122221121222212121111222111111212221212121112211111111111", "positions_angstrom": [[9.497, 2.096, 13.209], [10.06, 7.42, 6.346], [2.42, 7.739, 7.485], [3.784, 8.182, 9.83], [9.798, 9.681, 13.117], [0.802, 3.265, 9.682], [4.78, 3.907, 12.358], [6.4, 3.985, 6.893], [6.534, -0.003, 10.851], [4.094, 2.438, 11.961], [6.399, 1.187, 17.793], [7.18, 6.887, 6.04], [9.618, 8.591, 7.398], [3.939, 4.429, 10.034], [2.889, 2.609, 8.409], [0.839, 9.139, 9.704], [1.217, 2.371, 10.999], [7.469, 4.248, 9.736], [6.654, 5.325, 5.95], [-0.118, 2.306, 11.869], [2.307, 5.9, 5.689], [6.117, 7.909, 5.309], [4.866, 5.038, 11.185], [0.992, 3.598, 6.883], [6.29, 5.097, 10.466], [8.722, 7.001, 5.48], [10.024, 7.25, 11.061], [6.251, 1.048, 8.457], [8.091, 9.01, 7.763], [4.795, 9.788, 16.419], [3.432, 8.661, 8.335], [1.755, 0.88, 10.591], [4.169, 1.627, 13.338], [0.709, 1.144, 8.33], [4.815, 1.852, 10.637], [4.889, 4.062, 7.462], [8.57, 6.524, 11.278], [2.571, 5.163, 8.163], [4.986, 8.916, 5.934], [2.009, 7.324, 11.461], [1.503, 0.052, 9.228], [0.685, 9.286, 12.35], [0.806, 8.001, 5.442], [0.138, 6.085, 7.107], [6.625, 2.439, 6.312], [8.734, 9.83, 11.903], [2.515, 2.916, 11.808], [8.456, 6.082, 12.821], [7.3, 2.674, 10.182], [8.676, 5.209, 10.276], [3.605, 7.834, 11.417], [2.778, 10.134, 8.328], [0.746, 8.288, 11.072], [1.266, 2.675, 8.218], [3.678, 4.028, 8.529], [6.469, 0.862, 6.832], [4.431, 6.462, 11.747], [7.683, 9.346, 10.795], [7.87, 2.125, 13.065], [7.447, 4.266, 8.092], [7.717, 10.283, 6.776], [4.834, 8.659, 7.541], [3.55, 8.438, 5.248], [6.266, 1.387, 10.046], [1.484, 5.181, 6.938], [7.299, 7.582, 7.526], [1.874, 8.268, 14.821], [8.195, 9.492, 9.275], [5.544, 3.706, 15.054], [5.354, 0.035, 5.907], [7.45, 7.732, 11.003], [2.321, 7.546, 5.87], [-0.164, 10.015, 16.596], [8.029, 3.068, 16.499], [3.513, 4.816, 22.331], [5.958, 8.31, 22.379], [2.34, 9.945, 16.734], [6.278, 6.558, 20.567], [7.395, 1.311, 20.847], [10.087, 1.244, 18.407], [3.557, 6.555, 20.37], [9.948, 0.626, 13.827], [0.195, 6.427, 16.074], [8.812, 10.058, 20.37], [7.396, 4.81, 20.853], [8.766, 8.311, 22.328], [3.512, 1.311, 22.322], [2.147, 8.308, 20.848], [5.954, 1.306, 22.372], [1.398, 4.83, 16.904], [5.696, 2.551, 17.224], [2.337, 1.548, 15.216], [9.049, 9.972, 18.177], [7.209, 10.426, 17.085], [8.76, 1.313, 22.323], [5.052, 0.893, 18.682], [7.912, 7.18, 14.57], [10.06, 6.558, 21.956], [7.548, 5.337, 15.298], [2.147, 4.81, 20.853], [4.812, 10.056, 21.95], [6.277, 3.061, 20.564], [1.032, 10.059, 20.569], [6.316, 4.588, 16.94], [4.973, 4.656, 18.51], [5.957, 4.806, 22.382], [3.149, 3.527, 16.69], [8.806, 3.064, 20.37], [4.809, 6.557, 21.958], [2.144, 1.31, 20.851], [3.556, 3.066, 20.372], [8.995, 6.641, 18.209], [7.398, 8.308, 20.852], [3.956, 2.896, 18.386], [1.028, 6.558, 20.561], [5.524, 6.46, 16.888], [6.337, 8.201, 14.804], [7.631, 8.33, 18.733], [9.246, 3.14, 18.152], [8.764, 4.816, 22.328], [3.56, 10.056, 20.366], [1.027, 3.059, 20.561], [0.381, 3.032, 16.828], [2.385, 8.294, 18.7], [2.442, 1.347, 18.534], [10.232, 4.992, 18.234], [1.108, 1.119, 16.882], [4.942, 8.287, 18.506], [10.059, 10.058, 21.958], [3.952, 6.466, 18.316], [0.708, 8.306, 22.378], [0.703, 1.31, 22.38], [4.809, 3.059, 21.957], [2.421, 4.746, 18.739], [0.707, 4.806, 22.378], [8.2, 7.54, 16.532], [3.516, 8.309, 22.321], [3.709, 9.87, 18.224], [10.058, 3.059, 21.955], [6.261, 8.422, 16.889], [10.218, 8.211, 18.357], [7.638, 3.468, 14.581], [6.283, 10.057, 20.559], [8.806, 6.561, 20.37], [9.673, 3.352, 14.212], [1.23, 8.201, 16.831], [2.096, 4.708, 14.664], [3.466, 9.978, 14.501], [2.619, 6.551, 16.86], [7.698, 4.864, 18.492], [3.465, 3.217, 14.742], [9.472, 8.41, 14.048], [3.858, 8.973, 12.463], [0.943, 6.543, 13.913], [7.626, 1.583, 18.774]]}, "notes_on_the_results": {"known_limit": "Where our DFT code holds a lanthanide's 4f shell in the core, it uses pslibrary's PAW files with an added f projector. That projector was set by agreement with VASP, so a repeat in VASP isn't wholly independent. "}, "run_times": ["melt and quench of 2 cells with the learned potential PET-MAD, 64 runs (155 atoms): 2,363 to 4,359 s each on 4 vCPUs (AMD EPYC, Intel Xeon).", "r²SCAN relaxation in our DFT code, 127 runs (155 atoms): 109 to 729 s each on 16 vCPUs (AMD EPYC, Intel Xeon).", "HSE06 single point in our DFT code, 4 runs (155 atoms): 402 to 594 s each on 16 vCPUs (AMD EPYC)."]}